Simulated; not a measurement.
{"formula": "C10H12AgAsF6N4", "space_group": "C2/c", "property": "spin–orbit splittings at the band edges", "method": {"name": "r²SCAN with spin–orbit coupling", "program": "dft", "known_error": "In our tests on 11 semiconductors with no atom heavier than tellurium, r²SCAN's split-off energies were typically 5% under the measured ones (in Carrier and Wei, arXiv:cond-mat/0403409), while its gaps are usually too narrow, and its spin splittings have had only one test against measurement (Sakano et al., arXiv:1205.3005)."}, "notes": ["The bands, and so the gap, were made self-consistent with spin–orbit coupling, with no atom moved.", "The crystal has an inversion, which with time reversal keeps every level twofold, so no band's spins are split.", "Coordinates of k are in the reciprocal axes of the conventional cell.", "The remaining notes are on the crystal's structure and ground state.", "r²SCAN+rVV10 puts Cu's and Ag's filled d levels too high, so such a compound's gap is typically 0.6 to 1.1 eV too narrow, and can close."], "values": {"r²SCAN_gap_without_the_coupling_eV": 3.1, "r²SCAN_gap_with_the_coupling_eV": 3.1, "valence_top_at": "near k = (0.33, 0, −0.5)", "conduction_bottom_at": "Γ", "valence_spin_splitting_meV": 0, "valence_spin_splitting_coefficient_α_eV_Å": 0, "conduction_spin_splitting_meV": 0, "conduction_spin_splitting_coefficient_α_eV_Å": 0}, "structure": {"cell": {"a": 11.156, "b": 12.292, "c": 10.032, "beta": 103.02}, "sites": [["Ag", "4e", 0, 0.0647, 0.25], ["C", "8f", 0.0964, 0.3714, 0.4491], ["C", "8f", 0.1097, 0.3988, 0.5868], ["C", "8f", 0.1858, 0.1066, 0.5233], ["C", "8f", 0.1983, 0.3689, 0.3934], ["C", "8f", 0.2259, 0.4216, 0.6622], ["As", "4c", 0.25, 0.25, 0], ["N", "8f", 0.0833, 0.1049, 0.5769], ["N", "8f", 0.1729, 0.0815, 0.3902], ["H", "8f", 0.0018, 0.1136, 0.5087], ["H", "8f", 0.0063, 0.3515, 0.3872], ["H", "8f", 0.0314, 0.4018, 0.6336], ["H", "8f", 0.0894, 0.1507, 0.6619], ["H", "8f", 0.1921, 0.3467, 0.2876], ["H", "8f", 0.2415, 0.4423, 0.7695], ["F", "8f", 0.1456, 0.2014, 0.8554], ["F", "8f", 0.1471, 0.2143, 0.1005], ["F", "8f", 0.1832, 0.3773, 0.9737]], "relaxed_in": "r²SCAN+rVV10", "starting_structure": "a measured one from the Crystallography Open Database"}, "ground_state": {"method": "r²SCAN+rVV10", "program": "dft", "energy_above_hull_meV_per_atom": 196, "magnetic_order": "none"}, "notes_on_the_results": {"notes": ["Without the coupling, neither edge is a threefold level that lies clear of the other bands, so no split-off energy is given.", "The remaining notes are on the crystal's structure and ground state.", "Its volume ends 8% smaller than in the measured structure from which it began. The calculation leaves out thermal and zero-point expansion."]}, "run_times": {"this_property": ["r²SCAN single point, 2 runs (68 atoms): 12 s (18 k-points) and 22 s (63 k-points) on 16 vCPUs (Intel Xeon).", "r²SCAN single point with band energies, 2 runs (68 atoms, 18 k-points): 9 s (bands at 15 k-points) and 14 s (bands at 60 k-points) on 16 vCPUs (AMD EPYC).", "r²SCAN+SOC single point with band energies (68 atoms, 18 k-points, with a search for the band edges over many further k-points): 48 s on 16 vCPUs (Intel Xeon).", "Together these used 28 vCPU-minutes."]}}